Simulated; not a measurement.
{"formula": "C12H14CdN4O7S", "space_group": "Cc", "property": "refractive index and optical absorption", "method": {"name": "r²SCAN+rVV10 by independent particles, moved to HSE06's gap, without excitons, local fields, phonons or spin–orbit coupling", "program": "dft", "known_error": "In our tests on 54 crystals with direct gaps over 1.2 eV, it missed the refractive index measured below the gap by 3% on average, while Abbe numbers were about a quarter too high, and absorption near the edge was often only half the measured."}, "notes": ["Local fields would lower the index and the absorption most for light polarised perpendicular to its chains.", "The onsets share the error of HSE06's gap. In our tests on 150 semiconductors to which it gave 1 to 4 eV, HSE06 missed the measured gap by 0.3 eV on average, and was up to about 1 eV too narrow in ionic ones.", "Coordinates of k are in the reciprocal axes of the conventional cell.", "The remaining notes are on the crystal's structure and ground state.", "The gap in r²SCAN+rVV10 is typically 20 to 30% too narrow, by our tests."], "structure": {"cell": {"a": 7.39, "b": 30.304, "c": 8.011, "beta": 115.97}, "sites": [["Cd", "4a", -0.0008, 0.1749, -0.0029], ["C", "4a", 0.0266, 0.4708, 0.1742], ["C", "4a", 0.0735, 0.3603, 0.4559], ["C", "4a", 0.1215, 0.2878, 0.5457], ["C", "4a", 0.1504, 0.4421, 0.7609], ["C", "4a", 0.2185, 0.4833, 0.2001], ["C", "4a", 0.2454, 0.1015, 0.8798], ["C", "4a", 0.2802, 0.4732, 0.7445], ["C", "4a", 0.3158, 0.0798, 0.2422], ["C", "4a", 0.3806, 0.1409, 0.9452], ["C", "4a", 0.3958, 0.0019, 0.1883], ["C", "4a", 0.43, 0.2134, 0.0368], ["C", "4a", 0.4567, 0.0457, 0.2313], ["O", "4a", 0.0335, 0.134, 0.3614], ["O", "4a", 0.1419, 0.3365, 0.9086], ["O", "4a", 0.1732, 0.1926, 0.3107], ["O", "4a", 0.2082, 0.1783, 0.5886], ["O", "4a", 0.2664, 0.3786, 0.1531], ["O", "4a", 0.308, 0.3074, 0.1814], ["O", "4a", 0.4893, 0.2491, 0.4936], ["N", "4a", 0.1372, 0.1675, 0.4234], ["N", "4a", 0.1913, 0.3248, 0.5047], ["N", "4a", 0.2371, 0.3418, 0.0773], ["N", "4a", 0.3118, 0.1779, 0.9871], ["H", "4a", 0.1038, 0.2698, 0.0663], ["H", "4a", 0.133, 0.3902, 0.4239], ["H", "4a", 0.131, 0.1071, 0.7375], ["H", "4a", 0.2003, 0.4084, 0.7995], ["H", "4a", 0.2185, 0.2591, 0.5863], ["H", "4a", 0.2444, 0.0076, 0.6645], ["H", "4a", 0.2401, 0.0689, 0.3252], ["H", "4a", 0.3171, 0.459, 0.1842], ["H", "4a", 0.3324, 0.0722, 0.8821], ["H", "4a", 0.3737, 0.2434, 0.0712], ["H", "4a", 0.394, 0.1107, 0.2996], ["H", "4a", 0.3766, 0.2292, 0.4244], ["H", "4a", 0.43, 0.4633, 0.7665], ["H", "4a", 0.4798, 0.0632, 0.64], ["S", "4a", 0.1064, 0.0903, 0.0135]], "relaxed_in": "r²SCAN+rVV10", "starting_structure": "a measured one from the Crystallography Open Database"}, "values": {"refractive_index_at_long_wavelengths": 1.75, "electronic_permittivity": 3.05, "refractive_index_at_589_nm": 1.79, "refractive_index_at_589_nm_by_polarisation": {"at 14° from c": 1.68, "at 12° from a": 1.8, "along b": 1.88}, "birefringence_at_long_wavelengths": 0.175, "birefringence_at_589_nm": 0.202, "abbe_number": 24, "onset_of_direct_absorption_at_1_per_μm_eV": 3.57, "onset_above_band_gap_eV": 0.05, "onset_of_direct_absorption_at_10_per_μm_eV": 4.84, "direct_absorption_at_589_nm_per_μm": 0, "efficiency_of_an_ideal_solar_cell_0.5_μm_thick_by_direct_absorption_percent": 0.8}, "ground_state": {"method": "r²SCAN+rVV10", "program": "dft", "energy_above_hull_meV_per_atom": 421, "magnetic_order": "none"}, "notes_on_the_results": {"notes": ["Every transition is moved up by 0.83 eV, which makes the least direct gap 3.52 eV, as in HSE06. That is also its band gap.", "The transition across r²SCAN+rVV10's least direct gap, at the zone-boundary point k = (0, 1, 0), is weak: its Kane energy 2|p|²/m is 0.05 eV, as a mean over polarisations. The first transition at that point whose mean Kane energy is 1 eV or more lies 2.28 eV higher.", "Some polarisation reaches 1 per μm at 3.53 eV, and at 4.69 eV all of them do, a spread of 1.15 eV. The first polarisation lies along b and the last at 20° from a, 90° apart. In between, the strongest absorption falls back to 0.03 per μm, at 4.52 eV.", "Up to 11 eV, the mean ε₂, smoothed by 0.1 eV, has peaks of 0.35 at 4.1 eV, 2.0 at 5.0 eV, 4.7 at 6.0 eV and 1.9 at 8.1 eV."]}, "run_times": {"this_property": ["HSE06 single point with band energies (78 atoms, 12 k-points, bands at 4 k-points): 44 s on 32 vCPUs (AMD EPYC).", "r²SCAN+rVV10 single point with independent-particle optics (78 atoms, 30 k-points, 342 bands, k·p interpolation between the k-points): 2.3 min on 16 vCPUs (AMD EPYC).", "r²SCAN+rVV10 single point with independent-particle optics (78 atoms, 30 k-points, 1 k-point for the optics, 110 empty bands): 1.9 min on 16 vCPUs (AMD EPYC).", "Together these used 90 vCPU-minutes."]}}